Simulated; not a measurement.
{"formula": "BaSeS2", "space_group": "P-42_1m", "property": "effective masses", "method": {"name": "r²SCAN+rVV10 without spin–orbit coupling or phonons, as the bare bands' conductivity masses, averaged over each edge's carriers at 300 K", "program": "The DFT code and BoltzTraP2 26.3.1", "known_error": "In our tests against HSE06 with spin–orbit coupling, r²SCAN's mean masses were 8% off for the electrons of 12 semiconductors and 13% off for the holes of nine, which were mostly too light."}, "notes": ["A carrier's mass is the harmonic mean over directions.", "The distance to the next band is the least at one k-point, among the states within 0.1 eV of the edge.", "Spin–orbit coupling splits a degenerate valence top, and can make the holes' density-of-states mass lighter.", "The remaining notes are on the crystal's structure and ground state.", "The gap in r²SCAN+rVV10 is typically 20 to 30% too narrow, by our tests."], "structure": {"cell": {"a": 7.051, "c": 4.088}, "sites": [["Ba", "2a", 0, 0, 0], ["Se", "2c", 0, 0.5, 0.1783], ["S", "4e", 0.1855, 0.6855, 0.4838]], "relaxed_in": "r²SCAN+rVV10", "starting_structure": "a calculated one from the Open Quantum Materials Database"}, "values": {"electron_mass_mₑ": 0.76, "electron_masses_by_direction_mₑ": {"in the ab plane": 0.6, "along c": 1.6}, "electron_density_of_states_mass_mₑ": 0.78, "effective_density_of_conduction_states_at_300_K_per_cm3": 1.7e+19, "conduction_bottom_at": "Γ", "distance_to_the_next_conduction_band_eV": 0.24, "hole_mass_mₑ": 1.5, "hole_masses_by_direction_mₑ": {"in the ab plane": 1.5, "along c": 1.4}, "hole_density_of_states_mass_mₑ": 2.1, "effective_density_of_valence_states_at_300_K_per_cm3": 7.8e+19, "valence_top_at": "Γ", "distance_to_the_next_valence_band_eV": 0.0}, "ground_state": {"method": "r²SCAN+rVV10", "program": "dft", "energy_above_hull_meV_per_atom": 0, "magnetic_order": "none"}, "notes_on_the_results": {"notes": ["Two bands meet at the valence top."]}, "run_times": {"this_property": ["r²SCAN+rVV10 single point with band energies (8 atoms, 48 k-points, bands at 36 k-points): 12 s on 4 vCPUs (AMD EPYC).", "r²SCAN+rVV10 single point with band energies, 4 runs (8 atoms, 48 k-points): from 9 s (bands at 120 k-points) to 15 s (bands at 172 k-points) on 16 vCPUs (AMD EPYC), summing to 45 s.", "BoltzTraP2, band interpolation and Boltzmann transport (8 atoms, 4 bands, 304 irreducible k-points): 4 s on 4 vCPUs (AMD EPYC).", "Together these used 13 vCPU-minutes."]}}